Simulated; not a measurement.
{"formula": "Zn4Se3S", "space_group": "P-43m", "property": "point defect", "of": {"defect": "Li on Zn's site"}, "method": {"name": "DD-RSH-CAM supercell at one k-point, with the atoms relaxed from where r²SCAN left them after a search in PBEsol, and corrected for its size", "program": "VASP 6.6.1, with our DFT code for the band gap and the permittivities, and pydefect 0.10.1 for the correction", "known_error": "Four deep acceptors' levels were 0.4 to 1.2 eV deeper than measured; those tests had no relaxation in the hybrid."}, "notes": ["Charges from +1 to −1 were calculated, in a supercell of 48 atoms whose images lie 9.7 Å apart. There, at one mean-value k-point, away from Γ, VASP relaxed eleven defect structures with PBEsol, and then, with r²SCAN, the best at each charge that the defect held. A relaxation stops, often at its first step in the second functional, once it is predicted to gain under 4 meV more in the first or 8 meV in the second, and that gain is counted. One that runs out of steps may have up to 50 meV left. The size correction (after Kumagai and Oba) uses a static permittivity of 9.3.", "This Li has no valence electron left to give once the defect's charge is −1, so at +1 the further holes are on the host's atoms, some of which may have formed a new bond. Only the nearest neighbours are listed, so longer bonds may be left out.", "The remaining notes are on the crystal's structure and ground state.", "The gap in r²SCAN is typically 20 to 30% too narrow, by our tests."], "caution": "Some of these results are doubtful; see the notes after them.", "values": {"host_band_gap_eV": 3.21, "stable_charges": [1, -1], "further_charges_may_be_stable": true, "transition_levels": [{"charges": "+1/-1", "above_valence_band_eV": 0.34, "below_conduction_band_eV": 2.87}]}, "structure": {"cell": {"a": 5.597}, "sites": [["Zn", "4e", 0.2436, 0.2436, 0.2436], ["Se", "3c", 0, 0.5, 0.5], ["S", "1a", 0, 0, 0]], "relaxed_in": "r²SCAN", "starting_structure": "an ordered model of a disordered alloy, made by putting other elements into a structure from the Materials Project or the Crystallography Open Database and relaxing it with the learned potential PET-OMat"}, "ground_state": {"method": "r²SCAN", "program": "our DFT code", "energy_above_hull_meV_per_atom": 7, "magnetic_order": "none"}, "notes_on_the_results": {"notes": ["VASP then relaxed the perfect cell and four of the defect's structures in DD-RSH-CAM, on the same lattice. The perfect cell's atoms moved by up to 0.03 Å, which gained 0.02 eV, and the defect's structures were given the same moves beforehand. The valence-band top is the perfect cell's highest level, moved by r²SCAN's step from its k-point to the true top. The gap of 3.21 eV is DD-RSH-CAM's by our DFT code on r²SCAN's structure, less the 0.01 eV by which relaxing narrowed it at the cell's k-point. DD-RSH-CAM's share of exact exchange falls from 100% at short range to 16% at long range, which is the inverse of the crystal's electronic permittivity, and is half way between at 0.4 Å.", "With r²SCAN, VASP also ran the states that are stable or nearly so in a larger supercell, of 96 atoms whose images lie 13.7 Å apart, but at a charge of 0, a carrier that was held in the first cell didn't stay localised there. So they all keep the first cell's energies, of which that state's is less sure than usual.", "As the Fermi level rises through the gap, the defect's charge goes from +1 to −1. (+1/−1) lies 0.34 eV above the valence-band top and 2.87 eV below the conduction-band bottom. It takes more than one electron at once (negative U), and there the charge 0 lies 0.12 eV higher.", "Counting from the valence-band top, the study from r²SCAN's energies, in HSE06's gap of 2.6 eV, has (0/−1) at 0.20 eV. That puts (0/−1) 2.38 eV below HSE06's conduction-band bottom. That study's energy at a charge of 0 isn't plain r²SCAN's, whose self-interaction tends to spread a carrier. The trapped hole's energy is taken from its orbital, as calculated in the same structure without that carrier. Not all of that study's levels are settled.", "At a charge of −1, it has 1 S at 2.36 Å and 3 Se at 2.44 Å, where Zn had 1 S at 2.37 Å and 3 Se at 2.44 Å. At a charge of +1, it has 1 S at 2.22 Å and 3 Se at 2.33 to 2.48 Å, where Zn had 1 S at 2.37 Å and 3 Se at 2.44 Å, and lies 0.5 Å off the site, and 2 Se atoms have moved 0.8 Å off their sites.", "The defect's own relaxation in DD-RSH-CAM gained 0.09 eV at +1, 0.09 eV at 0 and 0.03 eV at −1.", "The following capture's numbers are only for information, and aren't settled, since one of its two states isn't counted as stable. At a charge of 0 the defect can capture an electron from the conduction-band bottom, which frees 2.99 eV. The atoms then move, by 2.2 amu^½ Å in mass-weighted distance, and give 0.30 eV to phonons, so the emission peaks at 2.70 eV. Of that relaxation, 0.10 eV is the correction for the cell's size, mostly for the ions' polarisation beyond it. The motion and its forces are only those within the cell. By the forces that set off that motion, the phonons' mean energy is 31 meV, and so the Huang–Rhys factor is 9.6. That makes the band 0.23 eV wide at half its height in the cold, and 0.31 eV at 300 K. The two states' parabolas cross 6.1 eV up, which is the classical barrier to capture without light. Any error in DD-RSH-CAM's gap passes into these energies. This capture is at the level (0/−1), 0.22 eV above the valence-band top and 2.99 eV below the conduction-band bottom. That isn't among the levels above, since the state at a charge of 0 misses being stable by 0.12 eV where it comes nearest. In that state, with one unpaired electron and 63% of the atoms' spin on two Se, it has 1 S at 2.28 Å and 3 Se at 2.40 to 2.58 Å, where Zn had 1 S at 2.37 Å and 3 Se at 2.44 Å.", "No starting structure put a second hole into the first one's distortion, so a state with two may lie lower than any here, which would deepen its level or add one."]}, "run_times": {"this_property": ["Our DFT code, r²SCAN DFPT permittivity and Born charges with their ground state (8 atoms, 5×5×5 k-mesh, 5×5×5 k-mesh for the density and further k-points of its own for the field's response): 40 s on 4 vCPUs (Intel Xeon).", "Our DFT code, RPA@r²SCAN dielectric matrix at one q-point with its ground state (8 atoms, 4 k-points, 732 empty bands, 150 eV screening cutoff): 12 s on 16 vCPUs (AMD EPYC).", "Our DFT code, DD-RSH-CAM single point (8 atoms, 54 k-points): 19 s on 16 vCPUs (AMD EPYC).", "Our DFT code, r²SCAN single point (8 atoms, 54 k-points): 5 s on 4 vCPUs (AMD EPYC).", "Our DFT code, HSE06 single point (8 atoms, 54 k-points): 9 s on 16 vCPUs (AMD EPYC).", "Our DFT code, r²SCAN single point with band energies (8 atoms, 108 k-points, bands at 4 k-points): 7 s on 4 vCPUs (AMD EPYC).", "Our DFT code, r²SCAN DFPT Γ-point phonons, permittivity and Born charges with their ground state (8 atoms, 5×5×5 k-mesh, 5×5×5 k-mesh for the density and further k-points of its own for the field's response): 20 s on 16 vCPUs (AMD EPYC).", "pydefect, finite-size charge corrections, 20 runs: 2 to 6 s each on 4 vCPUs (AMD EPYC), summing to 48 s.", "Its runs, timed or not, include those on the perfect crystal, and the semilocal search for the defect's structures."]}}